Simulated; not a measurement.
{"formula": "WO3", "space_group": "P-42_1m", "property": "core-level shift in X-ray photoemission", "of": {"line": "O 1s", "reference": "IrO₂, in space group 136"}, "method": {"name": "r²SCAN without spin–orbit coupling, with a core electron taken out of one atom in a supercell of 64 atoms, and the valence electrons relaxed (ΔSCF). Our own script subtracts the reference crystal's result", "program": "VASP 6.6.1, with our DFT code and pydefect 0.10.1 for a charged supercell's images", "known_error": "In our tests on 16 lines of oxides with a gap, 11 shifts were 0.4 to 1.5 eV above the measured ones, by 1.1 on average, and the others, which were Ti's and those of the narrow-gap Bi₂O₂Se, were up to 0.8 below them."}, "notes": ["The hole leaves the supercell charged. The screening part includes a correction of +0.42 eV for its periodic images, with the electrons' permittivity of 4.6 to 5.5 that our DFT code gives in r²SCAN.", "Counted from the valence band's top, as the known error's measurements of such crystals are too, a shift tells as much of that top as of the atom's charge. Counted from the Fermi level, as most spectra are, the line would lie higher by up to that top's real distance from the conduction band. The top is r²SCAN's, whose error differs between kinds of state, so a small shift between two crystals with unlike tops may be the functional's.", "The sites of O are numbered as the structure lists them, and a value without a site is the mean over its atoms.", "A positive shift is a higher binding energy than the reference's. The initial-state part is from the level's depth in the ground state, and the screening part is positive where the hole is screened less well than in the reference. Satellites, vibrations and surfaces are left out.", "The level's depth is from the crystal's own cell, and the screening part from two runs of the supercell with the same settings, with the hole and without. There the hole's atom is a species of its own, and the others may have softer PAW files.", "The reference was calculated at its measured structure.", "The remaining notes are on the crystal's structure and ground state.", "The gap in r²SCAN is typically 20 to 30% too narrow, by our tests."], "structure": {"cell": {"a": 7.563, "c": 3.901}, "sites": [["W", "4e", 0.2309, 0.7309, 0.0599], ["O", "4e", 0.2437, 0.7437, 0.5093], ["O", "8f", 0.0057, 0.2509, 0.005]], "relaxed_in": "r²SCAN", "starting_structure": "a calculated one from the Materials Project"}, "values": {"binding_energy_from_the_valence_band_top_eV": 528.43, "binding_energy_shift_eV": -1.57, "initial_state_part_eV": -2.74, "screening_part_eV": 1.17, "binding_energy_from_the_valence_band_top_by_site_eV": {"O1": 528.51, "O2": 528.38}, "binding_energy_shift_by_site_eV": {"O1": -1.49, "O2": -1.62}, "initial_state_part_by_site_eV": {"O1": -2.62, "O2": -2.8}, "screening_part_by_site_eV": {"O1": 1.14, "O2": 1.18}, "counted_from": "the valence band's top", "reference_counted_from": "the Fermi level"}, "ground_state": {"method": "r²SCAN", "program": "our DFT code", "energy_above_hull_meV_per_atom": 0, "magnetic_order": "none"}, "run_times": {"this_property": ["Our DFT code, r²SCAN DFPT permittivity and Born charges with their ground state (16 atoms, 80 k-points, further k-points of its own for the field's response): 43 s on 16 vCPUs (AMD EPYC).", "pydefect, image-charge correction: 1 s on 4 vCPUs (AMD EPYC).", "Its runs, timed or not, include those on its reference."]}}